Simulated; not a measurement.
{"formula": "ErSb", "space_group": "Fm-3m", "property": "relaxed structure and formation energy", "method": {"name": "r²SCAN+rVV10", "program": "our DFT code", "known_error": "On compounds with a large volume per atom in our tests, it missed measured formation enthalpies by 0.06 eV per atom and volumes by 1.7% on average. Its competing phases and elements may have used one too. Put on one zero, their energies agreed within 0.13 meV per atom in nine of ten, but about one magnetic run in fifty ended in another state."}, "notes": ["A learned potential took the relaxation's first steps, and DFT finished it. No distortion of lower symmetry was looked for, except any that an order of spins or orbitals brings, so the crystal may be unstable against one.", "The values with spin–orbit coupling rest on a further run, with no atom moved. All the others leave it out. The coupling's change in the states at the Fermi level is from a coarse mesh of k-points, which in our tests left it up to 0.06 per eV per atom off.", "The hull is built from a list of measured and predicted phases of these elements, in the same method. Most of those were relaxed by a learned potential and then loosely by DFT, which in a few left the potential's cell as it was.", "The states at the Fermi level are averaged over about 0.1 eV.", "Our list of phases has no other structure of this formula, so none was compared.", "Er is calculated as trivalent, with its 4f electrons held in the core, so their moment and levels are left out. Its PAW file is pslibrary's, regenerated with an added f projector that was set by agreement with VASP.", "Its values with spin–orbit coupling are our DFT code's without it, plus the changes that VASP finds in r²SCAN, since our DFT code can't add it with our PAW files that hold 4f electrons in the core."], "values": {"formation_energy_eV_per_atom": -1.339, "energy_above_hull_meV_per_atom": 0, "band_gap_eV": 0.0, "states_at_fermi_level_per_eV_per_atom": 0.11, "unenhanced_sommerfeld_coefficient_mJ_per_K2_per_mol_of_atoms": 0.27, "density_g_per_cm3": 8.43, "volume_Å3_per_atom": 28.47, "magnetic_order_without_4f_moments": "none", "formation_energy_with_spin_orbit_eV_per_atom": -1.336, "band_gap_with_spin_orbit_eV": 0.0, "states_at_fermi_level_with_spin_orbit_per_eV_per_atom": 0.11, "dimensions_of_bonding": 3, "is_polar": false, "nearest_neighbours_Å": {"Er–Sb": 3.05}, "neighbours": {"Er": "6 Sb at 3.05 Å [octahedron]", "Sb": "6 Er at 3.05 Å [octahedron]"}, "lowest_mixture_of_other_formulas": [{"formula": "Er4Sb3", "space_group": "I-43d", "share_of_atoms": 0.7, "formation_energy_eV_per_atom": -1.132, "structure_is_from": "the Materials Project"}, {"formula": "ErSb2", "space_group": "Cmce", "share_of_atoms": 0.3, "formation_energy_eV_per_atom": -0.837, "structure_is_by_analogy": true}], "energy_above_that_mixture_meV_per_atom": -296}, "measured": ["Measured at an unlisted temperature: a = 6.106 Å (Wyckoff, Crystal Structures, volume 1, 1963; COD 9008629). The relaxed volume is 0.1% larger.", "The measured enthalpy of formation is −1.13 eV per atom, by direct-reaction calorimetry, taken here to be of the form with space group Fm-3m (quoted by Wang et al., CALPHAD: Computer Coupling of Phase Diagrams and Thermochemistry, 2011).", "The measured magnetic order is antiferromagnetic, in a type-II pattern, at 2.97 K, by neutron diffraction, on a single crystal (Knorr et al., Physical Review B, 1983). The calculation holds the 4f electrons of Er in the core, and so leaves out their moments.", "The measured ordered moment of its Er atoms is 7 μB, at a low temperature, by neutron diffraction (Wilkinson et al., Journal of the Physical Society of Japan, 1962). The calculation holds the 4f electrons of Er in the core, and so leaves out their moments.", "The measured Néel temperature is 3.54 K, the middle of a hysteresis loop, by neutron diffraction, on a single crystal (Knorr et al., Physical Review B, 1983). The calculation holds the 4f electrons of Er in the core, and so leaves out their moments.", "A measured enthalpy of formation is usually for about 298 K, and from the elements in their standard states. It includes zero-point motion and the heat that the compound and its elements take up from 0 K, which a calculated formation energy leaves out.", "A real order can be non-collinear, or repeat over a longer distance than any of the few arrangements that are calculated.", "An ordered moment that is measured by neutrons includes the orbital part, and in an antiferromagnet is lowered by zero-point fluctuations of the spins, while a calculated one is the spin within a sphere.", "Measured: formation enthalpy -1.175 eV/atom (EMF).", "Measured: formation enthalpy -226.7 kJ/mol (EMF).", "Measured: volume 28.46 Å³/atom (diffraction)."], "structure": {"cell": {"a": 6.107}, "sites": [["Er", "4a", 0, 0, 0], ["Sb", "4b", 0.5, 0.5, 0.5]], "relaxed_in": "r²SCAN+rVV10", "before_relaxation": {"source": "a measured one from the Crystallography Open Database", "space_group": "Fm-3m", "cell": {"a": 6.106}, "sites": [["Er", "4a", 0, 0, 0], ["Sb", "4b", 0.5, 0.5, 0.5]]}}, "notes_on_the_results": {"notes": ["The formation energy is relative to hcp Er (with weak ferromagnetic 5d moments in r²SCAN+rVV10; another order or stacking of that metal may lie slightly lower) and rhombohedral Sb.", "The relaxed crystal is itself among the listed phases, one from the Materials Project, and the Materials Project or the COD lists a sample in its space group.", "Formation energies here have false steps from one lanthanide to the next. The energy above the hull mostly cancels these steps. These calculations overstate the lanthanides' contraction. In our r²SCAN tests against measured cells, insulators' volumes were typically 2% too large with Pr or Nd and 1 to 2% too small with Dy to Tm, against 0.5% too large with Y, La or Lu.", "No lower state came from starting with parallel spins.", "Its electrons could fill whole bands, but these overlap the next by at least 1.07 eV.", "In r²SCAN+rVV10 the crystal came out without moments, but a metal with much Er can have a lower state with weak 5d moments, as the element has. Its formation energy, and any height above the hull, would then be slightly too high."]}, "run_times": {"relaxation_and_ground_state": ["Our DFT code, r²SCAN+rVV10 single point, 4 runs (2 atoms): from 4 s (6×6×6 k-mesh, spin-polarised) to 8 s (1,024 k-points, spin-polarised, light settings) on 4 vCPUs (AMD EPYC), summing to 22 s.", "Our DFT code, r²SCAN+rVV10 relaxation, 2 runs (2 atoms, 4 steps): 7 s (12×12×12 k-mesh) and 10 s (16×16×16 k-mesh) on 4 vCPUs (AMD EPYC).", "Our DFT code, r²SCAN+rVV10 single point with band energies (2 atoms, 9×9×9 k-mesh, bands at 132 k-points): 4 s on 4 vCPUs (AMD EPYC)."]}}